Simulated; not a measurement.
{"formula": "Sr2Te2S5", "space_group": "P-1", "property": "spin–orbit splittings at the band edges", "method": {"name": "r²SCAN with spin–orbit coupling", "program": "dft", "known_error": "In our tests on 11 semiconductors with no atom heavier than tellurium, r²SCAN's split-off energies were typically 5% under the measured ones (in Carrier and Wei, arXiv:cond-mat/0403409), while its gaps are usually too narrow, and its spin splittings have had only one test against measurement (Sakano et al., arXiv:1205.3005)."}, "notes": ["The bands, and so the gap, were made self-consistent with spin–orbit coupling, with no atom moved.", "The crystal has an inversion, which with time reversal keeps every level twofold, so no band's spins are split.", "Coordinates of k are in the reciprocal axes of the conventional cell.", "The remaining notes are on the crystal's structure and ground state.", "Without spin–orbit coupling, a narrow gap in r²SCAN+rVV10 of a compound of Sb, Te, Hg or Tl can be too wide as well as too narrow."], "values": {"r²SCAN_gap_without_the_coupling_eV": 0.7, "r²SCAN_gap_with_the_coupling_eV": 0.72, "valence_top_at": "near k = (−0.44, 0.15, 0.23)", "conduction_bottom_at": "zone-boundary point k = (0, 0.5, 0.5)", "valence_spin_splitting_meV": 0, "valence_spin_splitting_coefficient_α_eV_Å": 0, "conduction_spin_splitting_meV": 0, "conduction_spin_splitting_coefficient_α_eV_Å": 0}, "structure": {"cell": {"a": 5.747, "b": 5.952, "c": 7.972, "alpha": 66.98, "beta": 79.7, "gamma": 84.4}, "sites": [["Sr", "2i", 0.3224, 0.6337, 0.2281], ["Te", "2i", 0.2268, 0.9337, 0.6986], ["S", "1a", 0, 0, 0], ["S", "2i", 0.196, 0.5766, 0.6333], ["S", "2i", 0.4153, 0.1601, 0.1716]], "relaxed_in": "r²SCAN+rVV10", "starting_structure": "a calculated one from the Alexandria database"}, "ground_state": {"method": "r²SCAN+rVV10", "program": "dft", "energy_above_hull_meV_per_atom": 86, "magnetic_order": "none"}, "notes_on_the_results": {"notes": ["Without the coupling, neither edge is a threefold level that lies clear of the other bands, so no split-off energy is given."]}, "run_times": {"this_property": ["r²SCAN single point (9 atoms, 45 k-points): 7 s on 4 vCPUs (AMD EPYC).", "r²SCAN single point (9 atoms, 196 k-points): 9 s on 16 vCPUs (AMD EPYC).", "r²SCAN single point with band energies, 2 runs (9 atoms, 96 k-points): 8 s (bands at 276 k-points) and 10 s (bands at 52 k-points) on 16 vCPUs (AMD EPYC).", "r²SCAN single point with band energies (9 atoms, 96 k-points, bands at 30 k-points): 16 s on 4 vCPUs (AMD EPYC).", "r²SCAN+SOC single point with band energies (9 atoms, 72 k-points, with a search for the band edges over many further k-points): 13 s on 16 vCPUs (AMD EPYC).", "Together these used 12 vCPU-minutes."]}}